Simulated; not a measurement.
{"material": "amorphous Si₆₀Zn₄₀ oxide", "nominal_atomic_percent": {"O": 61.54, "Si": 23.08, "Zn": 15.38}, "how_its_cells_were_made": "The learned potential PET-MAD-S 1.6 cooled 6 melts of about 100 atoms (starting temperature 3700 to 4300 K) at 81 to 94 K/ps, with its pressure corrected to DFT's, to 45% of their starting temperature, and then to 300 K in a few ps. VASP, in r²SCAN+rVV10 without spin, then relaxed each glass's atoms and volume at 0 K. Springs kept the hot anions from pairing. So fast a quench leaves more disorder than a real glass has, and the composition may really crystallise or unmix.", "cell": "Number 3 of 6. One cell's values scatter about the glass's.", "atoms_in_the_cell": {"O": 61, "Si": 23, "Zn": 15}, "structure": {"method": "A learned potential's quench, last relaxed in r²SCAN+rVV10 by our DFT code.", "cubic_cell_side_angstrom": 11.22, "positions_angstrom": {"O": [[4.46, 5.5, 10.6], [1.1, 0.2, 9.18], [5.63, 9.78, 9.86], [1.57, 2.24, 4.76], [7.58, 7.95, 9.29], [8.5, 1.78, 2.34], [6.14, 4.99, 2.32], [3.91, 4.09, 3.92], [1.69, 8.37, 6.63], [10.94, 8.95, 8.47], [2.82, 4.0, 1.56], [8.07, 10.52, 9.35], [3.92, 10.56, 7.99], [6.65, 1.39, 7.09], [10.84, 3.78, 5.81], [7.88, 6.61, 1.11], [7.16, 6.92, 6.9], [3.57, 1.48, 6.06], [10.33, 2.91, 0.84], [2.24, 6.37, 8.71], [8.13, 1.95, 5.0], [6.61, 5.54, 9.07], [7.86, 9.7, 1.2], [2.48, 5.89, 6.14], [1.31, 7.34, 4.26], [5.4, 2.61, 0.78], [11.06, 6.47, 6.34], [10.01, 0.43, 10.95], [10.1, 0.71, 7.97], [2.12, 8.62, 2.1], [9.16, 6.05, 8.28], [8.76, 4.41, 2.4], [8.44, 3.17, 7.39], [1.28, 2.08, 7.39], [3.39, 11.19, 10.54], [3.14, 8.72, 9.74], [4.65, 10.22, 5.31], [4.32, 7.46, 7.3], [7.44, 10.96, 3.55], [5.56, 9.32, 2.77], [6.37, 3.78, 5.71], [6.48, 8.36, 4.92], [10.71, 8.46, 1.53], [1.31, 7.33, 11.11], [1.1, 9.93, 0.11], [3.83, 8.1, 4.17], [3.05, 6.23, 2.61], [3.76, 1.37, 2.49], [7.37, 4.14, 0.19], [1.25, 4.55, 3.71], [6.09, 1.98, 3.32], [1.22, 1.3, 0.29], [11.12, 2.5, 9.61], [6.59, 9.48, 7.37], [5.54, 3.31, 9.59], [6.03, 0.22, 1.37], [10.67, 2.77, 3.38], [1.36, 11.09, 5.94], [8.87, 8.81, 6.23], [7.49, 1.7, 10.35], [4.23, 4.9, 7.96]], "Si": [[0.25, 1.43, 8.42], [1.78, 11.16, 10.63], [3.34, 6.21, 7.5], [0.41, 3.4, 4.53], [5.28, 1.51, 1.97], [4.05, 10.02, 9.5], [7.63, 6.56, 8.41], [6.76, 10.23, 2.24], [1.95, 1.33, 6.1], [7.33, 8.43, 6.3], [0.96, 8.51, 0.94], [10.85, 1.79, 11.05], [7.35, 2.66, 6.3], [2.56, 7.64, 3.3], [2.7, 4.72, 3.04], [5.14, 9.05, 4.33], [9.57, 3.02, 2.27], [5.17, 4.85, 9.25], [7.58, 5.12, 1.5], [1.27, 6.97, 5.85], [6.94, 9.41, 8.96], [6.54, 2.9, 10.79], [7.61, 1.35, 3.64]], "Zn": [[5.09, 0.33, 6.74], [5.85, 4.44, 4.12], [3.56, 9.09, 6.69], [9.8, 4.67, 7.06], [8.08, 0.06, 0.02], [3.77, 2.24, 4.37], [1.27, 7.99, 9.1], [2.43, 2.2, 1.41], [8.2, 1.38, 8.43], [4.64, 4.7, 1.11], [3.07, 6.82, 10.46], [8.99, 8.03, 1.26], [10.03, 10.37, 9.32], [9.94, 7.65, 7.29], [0.47, 9.86, 6.93]]}}, "density": {"method": "The volume that VASP's r²SCAN+rVV10 gave after the learned potential's quench.", "known_error": "It was 4% from the measured density (root mean square) in 45 oxide glasses and dense films.", "g_per_cm3": 3.06}, "thermal_conductivity": {"method": "Calculated by the harmonic theory of Allen and Feldman, in r²SCAN+rVV10 without spin, by our plane-wave PAW DFT code. That relaxed the cell's atoms again at its volume, to 0.003 eV/Å, and found its force constants by perturbation theory, at 500 eV and Γ. They were interpolated to 4×4×4 wavevectors, with the long-ranged forces of the Born charges. A mode's diffusivity sums its couplings to the others by the heat flux, and we gave that sum's delta function a Gaussian's standard deviation of 1.4 meV, which is four spacings of the lower half of the modes. The modes have Bose–Einstein statistics, and the structure is frozen at every temperature. Anharmonicity, the long free paths of sound waves, any electrons' heat and a film's interfaces are left out.", "known_error": "It usually reads low, and it failed its check on films. For about 55 bulk oxide glasses at room temperature, it gave a median 0.8 of the measured value, and 0.65 to 1.1 for eight in ten. About a quarter of those were measured as diffusivities, which we multiplied by our own heat capacities. For 19 oxide and nitride films the median was 0.8 too, but that range was 0.5 to 1.6, and it predicted the changes between one laboratory's films no better than assuming none. In–Zn and In–Ga–Zn oxides read 0.45 to 0.75, and no oxide of Hf or Zr could be checked. Other temperatures are nearly unchecked, and the cold values can be much lower still, as Si₃N₄'s was at 100 K.", "at_300_k_w_per_m_k": 0.626, "along_x_y_and_z_at_300_k_w_per_m_k": [0.684, 0.58, 0.614], "by_temperature_w_per_m_k": {"100 K": 0.351, "150 K": 0.46, "200 K": 0.534, "250 K": 0.586, "300 K": 0.626, "400 K": 0.681, "500 K": 0.716, "600 K": 0.739}}, "dielectric_response": {"method": "Perturbation theory in r²SCAN+rVV10 by our DFT code, on a shifted 2×2×2 mesh, with the ions' part from the harmonic modes at Γ. One soft mode can dominate that part in a cell.", "known_error": "These weren't themselves checked against measurements. In 356 oxide cells both constants were a median 2% above those of a method in VASP, whose static constant erred by about 25% against measured oxides. That one was 1.6 to 1.8 times too high for five of nine films with much La or Zr, and only 0.4 to 0.6 of the four highest measured constants, those of Nb₂O₅, SrTa₂O₆, LaLuO₃ and a bismuth borate.", "electronic_dielectric_constant": 2.49, "static_dielectric_constant": 5.77, "mean_born_charges_e": {"O": -1.66, "Si": 3.11, "Zn": 1.99}}, "run_times": ["r²SCAN+rVV10 relaxation, perturbation theory with a field and Allen–Feldman sums in our DFT code (99 atoms): 483 s on 16 vCPUs (AMD EPYC)."]}